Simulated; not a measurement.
{"step": "Ru(EtCp)* + O* → Ru(cyclo[C(CHCH3)CHCHCHCH])* + OH*", "abbreviations": {"EtCp": "ethylcyclopentadienyl, C7H9"}, "face": "Ru(10-11)", "about": "Part of a network of reactions for the thermal atomic layer deposition of Ru on itself. The slab was cut from the crystal at rev-vdW-DF2's lattice (a = 2.711, c = 4.276 Å), and is 6.5 Å thick, with its lowest 50% of atoms held. In rev-vdW-DF2 its surface energy is 10% above that of the lowest face that was tried, (0001). In rev-vdW-DF2's tests of this slab with Cl, CO and an adatom, a finer k-mesh than the energies' moved an energy of adsorption by up to 0.02 eV (1.0%), a wider cell (where the site was the same) by 0.008 eV (0.4%), and more held layers by 0.09 eV (4.8%), where the percentages are of those energies' mean size.", "method": "Plane-wave PAW DFT in our DFT code. rev-vdW-DF2 made the structures and vibrations, from starts that learned potentials proposed, and r²SCAN+rVV10, optB88-vdW and RPBE are single points on those structures. optB88-vdW is close kin to rev-vdW-DF2, so their agreement shows little, and RPBE has no dispersion, so it binds large fragments too weakly. A star marks what is adsorbed. Each fragment is alone in its cell on a clean face, where a film that grows is crowded and rough. Energies are electronic, with no zero-point energy unless they say so. The slab is Ru56, with its lowest 28 atoms held, in a cell of 0.93 nm² by 25 Å, with a dipole correction. Its k-mesh is 2×2 shifted for structures and 3×3 for energies, which are extrapolated from a Gaussian smearing of 0.2 eV. Each energy had a search for lower electronic states. rev-vdW-DF2's also tested for a magnet, and the other methods have spin only where it found one. Wavenumbers are with the slab held still, so by the reduced mass the stretch of a bond to one of its atoms is too low, by up to about half where that atom is much the lighter. Reactants and products are each at their lowest found, and apart, from runs that aren't among those timed here. Atoms count as bonded within 1.22 times the sum of their covalent radii plus 0.1 Å, and hollows of different stacking aren't told apart.", "search": "The learned potential PET-MAD began 18 scans and 40 guesses with the bonds half made, and refined the lowest, which it also tried at 24 other places. Another learned potential climbed from 32 copies of the lowest tops. DFT tried 3 of the lowest paths, and a lower one may exist. Moves between sites and conformers are taken to be faster than the step. One calculator jumped between all these structures, which is the likely cause of any warning on its trajectory's energy.", "known_errors": ["Against 15 barriers of small molecules on Ru, Rh, Ir and NiAl, derived from measurements (three are those of functionals that match molecular beams, one of them RPBE), the mean absolute error was 0.41 eV (46% of the mean size) in rev-vdW-DF2, 0.50 (55%) in r²SCAN+rVV10, 0.35 (39%) in optB88-vdW and 0.16 (18%) in RPBE. On average rev-vdW-DF2 put the 7 from the gas 0.56 eV (77%) too low, the 5 splittings on the surface 0.29 eV (31%) too low and the 3 recombinations 0.28 eV (22%) too high. In rev-vdW-DF2, 29 differences between them of over 0.2 eV (0.87 on average) were 58% off, and 86% had the right sign. So rev-vdW-DF2 missed our pass mark (0.2 eV and 25%, with differences under 50% off and 85% right in sign). RPBE met it. Trends between faces are barely tested. No measured case had a halogen, a precursor or a large ligand, or was on Mo or a silicide.", "In all 26 whole reactions that were checked against tabulated enthalpies (of metal halides, carbonyls and RuO₄), all four methods put the way from the gaseous precursor to the film too far uphill, by a mean 1.6 to 1.9 eV a molecule (47% to 57% of the mean size). Their spread doesn't show this error, and how it's shared among the steps is unknown.", "A random 162 steps were searched again on PET-MAD alone, about three times as hard and from another seed. In rev-vdW-DF2 its top was over 0.1 eV lower (about 14% of a typical barrier) in 24, and that much higher in 11. Only 10 of the lower ones were converged saddles that lead to the products, and those were at most 0.5 eV lower.", "As a test of the program alone, VASP made r²SCAN+rVV10 single points on the same structures for 1099 steps of smaller fragments without spin. Its barriers differed from our DFT code's by a mean 0.004 eV (0.6% of their mean size), and by at most 0.03."], "outcome": "The top is a saddle that was converged on DFT's forces, with a negative curvature along its mode. DFT relaxations from its two sides gave the structures before and after it. Those could stop at 0.05 eV/Å, so either may be a shelf and no true minimum.", "top_above_the_reactants_eV": {"rev-vdW-DF2": 1.46, "r²SCAN+rVV10": 1.56, "optB88-vdW": 1.46, "RPBE": 1.43, "range": "0.13 eV, 9% of their mean size (0.10 eV without RPBE)"}, "reaction_energy_eV": {"rev-vdW-DF2": 0.12, "r²SCAN+rVV10": 0.02, "optB88-vdW": 0.26, "RPBE": 0.75, "range": "0.73 eV, 254% of their mean size (0.24 eV without RPBE)", "signs": "too near zero to tell"}, "rates": {"about": "By transition-state theory, at kT/h over the highest in free energy of the top and the two sides, with no tunnelling, diffusion or count of equivalent paths. Where two fragments meet, a constant is per site, and is to be multiplied by both coverages. The adsorbate's atoms vibrate harmonically on a rigid slab, with imaginary modes and those under 50 cm⁻¹ raised to that, which understates the entropy of what is loosely bound.", "°C": [200, 300, 400], "forward": {"rev-vdW-DF2_zero_point_change_to_the_top_eV": -0.14, "rev-vdW-DF2_prefactor_over_the_top_at_300_°C_per_s": "7.5e+12", "log10_rate_constant_per_s": {"rev-vdW-DF2": [-1.3, 1.2, 3.0], "r²SCAN+rVV10": [-2.3, 0.4, 2.3], "optB88-vdW": [-1.3, 1.3, 3.0], "RPBE": [-0.9, 1.5, 3.3], "range": [1.4, 1.1, 1.0], "range_without_RPBE": [1.0, 0.9, 0.7]}}, "backward": {"rev-vdW-DF2_zero_point_change_to_the_top_eV": -0.03, "rev-vdW-DF2_prefactor_over_the_top_at_300_°C_per_s": "5.1e+13", "log10_rate_constant_per_s": {"rev-vdW-DF2": [-0.3, 2.2, 3.9], "r²SCAN+rVV10": [-2.4, 0.4, 2.4], "optB88-vdW": [1.2, 3.4, 5.0], "RPBE": [6.8, 8.0, 8.8], "range": [9.2, 7.6, 6.4], "range_without_RPBE": [3.6, 3.0, 2.6]}}}, "in_rev-vdW-DF2": {"apart": {"Ru(EtCp)*": "Ru to 4 Ru", "O*": "O to 3 Ru", "Ru(cyclo[C(CHCH3)CHCHCHCH])*": "Ru to 4 Ru; C to 1 Ru (×3); C to 2 Ru", "OH*": "O to 3 Ru"}, "along_the_path": {"before": {"eV_against_the_top_on_the_structures_mesh": -1.18, "parting_C6–H8_Å": 1.1, "forming_H8–O18_Å": 2.66, "bonded": "Ru to 4 Ru; O to 4 Ru"}, "top": {"eV_against_the_top_on_the_structures_mesh": 0.0, "parting_C6–H8_Å": 1.54, "forming_H8–O18_Å": 1.1, "bonded": "Ru to 4 Ru; O to 2 Ru"}, "after": {"eV_against_the_top_on_the_structures_mesh": -0.06, "parting_C6–H8_Å": 2.02, "forming_H8–O18_Å": 0.99, "bonded": "Ru to 4 Ru; O to 2 Ru"}}, "at_the_top": {"bonds_to_the_slab_Å": {"Ru1–Ru(s)": [2.48, 2.55, 2.55, 2.61], "O18–Ru(s)": [2.03, 2.04]}, "own_bonds_Å": {"C2–C6": 1.5, "Ru1–C9": 2.4, "C6–C9": 1.42, "Ru1–C10": 2.27, "C9–C10": 1.45, "Ru1–C12": 2.23, "C10–C12": 1.43, "Ru1–C14": 2.25, "C12–C14": 1.43, "Ru1–C16": 2.29, "C9–C16": 1.45, "C14–C16": 1.42}, "bader_charge_e": -0.5, "bader_charges_e": {"Ru1": 0.23, "C2": 0.02, "C6": -0.1, "C9": -0.05, "C10": -0.12, "C12": -0.09, "C14": -0.09, "C16": -0.11, "O18": -0.97}, "work_function_eV": {"clean": 5.2, "with_it": 4.23}, "d_band_centre_of_the_bonded_atoms_when_clean_eV": -1.38, "largest_move_of_a_slab_atom_Å": 0.1, "wavenumbers_cm-1": "586i 49 56 72 96 102 119 148 157 200 235 291 320 327 340 427 447 514 556 613 676 779 787 806 832 871 886 934 991 1016 1035 1044 1046 1066 1111 1178 1230 1292 1329 1343 1364 1385 1396 1426 1432 1573 2885 2927 3010 3023 3132 3140 3148 3155", "structure_Å": "Ru1 0.00 0.00 1.57; C2 2.30 -2.97 3.81; H3 1.76 -3.31 4.71; H4 1.80 -3.44 2.94; H5 3.32 -3.37 3.86; C6 2.31 -1.47 3.68; H7 3.15 -0.93 4.15; H8 3.07 -1.37 2.35; C9 1.11 -0.74 3.56; C10 -0.24 -1.28 3.42; H11 -0.50 -2.33 3.39; C12 -1.17 -0.19 3.46; H13 -2.25 -0.28 3.44; C14 -0.42 1.03 3.52; H15 -0.84 2.03 3.54; C16 0.96 0.70 3.52; H17 1.79 1.41 3.54; O18 3.77 -1.40 1.51; Ru(s) 1.24 1.31 -0.23; Ru(s) 1.19 -1.39 -0.29; Ru(s) -1.42 1.38 0.07; Ru(s) -1.42 -1.48 0.05; Ru(s) 3.47 0.01 0.08; Ru(s) 3.44 -2.80 0.06"}}, "doubts": ["Some of these results are doubtful; see the notes after them."], "notes_on_the_results": {"doubts": ["Ru(cyclo[C(CHCH3)CHCHCHCH])* has a ring that lies on the slab, and holds its Ru by only one carbon, so it's well on the way to splitting."]}, "run_times": ["a search for a fragment's poses with the learned potential PET-MAD (73 atoms): 684 s on 16 vCPUs (AMD EPYC).", "a search for a step's saddles with the learned potential PET-MAD (74 atoms): 2,292 s on 16 vCPUs (Intel Xeon).", "rev-vdW-DF2 search for a saddle and its ends in our DFT code, with the learned potential PET-MAD choosing the steps, 2 runs (74 atoms): 242 to 1,504 s each on 16 vCPUs (Intel Xeon).", "rev-vdW-DF2 relaxation of a slab in our DFT code (56 atoms): 27 s on 16 vCPUs (AMD EPYC).", "rev-vdW-DF2 single point on a slab in our DFT code, with a search for lower electronic states, 3 runs (56 to 74 atoms): 19 to 386 s each on 16 vCPUs (AMD EPYC).", "r²SCAN+rVV10 single point on a slab in our DFT code, with a search for lower electronic states, 2 runs (56 to 74 atoms): 107 to 153 s each on 16 vCPUs (AMD EPYC).", "optB88-vdW single point on a slab in our DFT code, with a search for lower electronic states, 2 runs (56 to 74 atoms): 68 to 97 s each on 16 vCPUs (Intel Xeon).", "RPBE single point on a slab in our DFT code, with a search for lower electronic states, 2 runs (56 to 74 atoms): 29 to 36 s each on 16 vCPUs (AMD EPYC).", "searches for saddles and their ends with a learned potential, and not DFT (74 atoms): 10 s on one shared H100.", "rev-vdW-DF2 force constants of an adsorbate by finite differences in our DFT code, 3 runs (74 atoms): 438 to 1,483 s each on 16 vCPUs (AMD EPYC, Intel Xeon)."]}